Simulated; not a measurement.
{"formula": "BaYb(CN2)Cl2", "space_group": "Cm", "property": "magnetic ground state among collinear orders", "method": {"name": "r²SCAN", "program": "dft", "known_error": "On compounds of Ce, Yb and the actinides in our tests, it told rightly whether a magnet has a net moment or is an antiferromagnet in 29 of 41, and gave moments to 30 of 43 that have no magnetic order. Its competing phases and elements may have used any of our builds. Put on one zero, their energies agreed within 0.13 meV per atom in nine of ten, but about one magnetic run in fifty ended in another state."}, "notes": ["The values leave out spin–orbit coupling.", "r²SCAN binds trivalent Yb too weakly, by about 0.6 eV for each Yb atom beyond its usual error, and divalent YbCl₂ by 0.4, in our tests against measurement.", "r²SCAN puts ytterbium's filled 4f states too high, so the real gap may be much wider than r²SCAN's.", "With spin–orbit coupling a gap in r²SCAN is usually too narrow, so it needn't be nearer the real one than the gap without."], "structure": {"cell": {"a": 9.657, "b": 4.237, "c": 7.375, "beta": 97.91}, "sites": [["Ba", "2a", 0, 0, 0], ["Yb", "2a", 0.3644, 0, 0.5432], ["C", "2a", 0.677, 0, 0.7411], ["N", "2a", 0.5612, 0, 0.7926], ["N", "2a", 0.7928, 0, 0.6886], ["Cl", "2a", 0.0511, 0, 0.4354], ["Cl", "2a", 0.3118, 0, 0.1528]], "relaxed_in": "r²SCAN", "starting_structure": "a calculated one from the Open Quantum Materials Database"}, "values": {"magnetic_order": "none", "kind_of_order_is_decided_in_this_method": true, "net_moment_μB_per_formula_unit": 0.0}, "ground_state": {"method": "r²SCAN", "program": "dft", "energy_above_hull_meV_per_atom": 84}, "notes_on_the_results": {"notes": ["No moments survive from a start with parallel spins."]}}